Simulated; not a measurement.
{"material": "Si₀.₈₄₃₇₅Ge₀.₁₅₆₂₅/Si₀.₅₉₃₇₅Ge₀.₄₀₆₂₅ on Si(001)", "family": "junctions of silicon, germanium and tin", "design": {"substrate": "Si", "face": "001", "first": "Si0.84375Ge0.15625", "second": "Si0.59375Ge0.40625"}, "junction": "Si₀.₈₄₃₇₅Ge₀.₁₅₆₂₅/Si₀.₅₉₃₇₅Ge₀.₄₀₆₂₅ on Si(001)", "substrate": "Si", "face": "001", "method": "VASP. Each layer is strained to the substrate's lattice and relaxed in r²SCAN+rVV10. Its band edges are HSE06's, plus the shift that spin–orbit coupling gives the valence edge in r²SCAN. A superlattice of the two, relaxed in r²SCAN, lines them up. An alloy's conduction edge is the centre of its lowest unfolded valley. Its valence edge comes from the centre of its cell's three top levels, split again by the standard three-band formula, with its parents' calculated splitting under this strain and the cell's own strength of spin–orbit coupling.", "check_against_measurements": {"summary": "Against 19 measured junctions on (001), the barrier for holes missed by 0.10 eV on average, which passed narrowly. Most were measured by only one laboratory each, 17 have pure silicon as one side, and only three differ in tin, by up to 10%. The four barriers for electrons all join silicon to alloys with at most 35% germanium, so those in germanium-rich or tin alloys are unchecked, as are junctions of germanium with its tin alloys, the (110) face and the gaps.", "properties": {"barrier for holes": {"bar": "met", "least_change_taken_as_resolved": "0.2 eV"}, "barrier for electrons": {"bar": "missed, with only four measured junctions against the six needed, though those were 0.05 eV off on average", "least_change_taken_as_resolved": "0.2 eV"}}}, "limits": "The atoms are at rest and the interfaces abrupt. Each layer is taken as coherent and uniform, whether or not it could be grown so. This method's gaps are mostly too small, by up to about 0.3 eV in cubic III–V compounds, 0.5 in cubic II–VI ones and 0.9 in ZnO, so it can close a narrow gap that is really open. Against the centre of the top levels in cells of 256 atoms, in r²SCAN without spin–orbit coupling, an alloy's valence edge was mostly within 0.04 eV, but up to 0.12 too low in alloys of very unlike anions, whose highest, partly localised level lay up to 0.18 above it. The small cell also mixes the valleys, so the conduction edge can lie 0.3 eV above the cell's lowest level, and is then uncertain by about 0.1.", "definition": "A barrier is the step in energy that a carrier meets in passing from the first layer into the second, as the mean of the superlattice's two interfaces. For electrons it is the second layer's conduction edge less the first's, and for holes the first layer's valence edge less the second's.", "barriers_eV": {"HSE06": {"electrons": 0.094, "holes": -0.242}, "HSE06 with spin–orbit coupling": {"electrons": 0.094, "holes": -0.264}}, "alignment_as_calculated": "of type II, with electrons in the first layer and holes in the second, whose edges lie 0.74 eV apart, though its smaller barrier is near enough to zero for the method's error to change the type", "first_layer": {"material": "Si0.84375Ge0.15625", "cell": "one special quasirandom structure of 32 atoms", "unstrained_a_by_Vegards_law_A": 5.466, "mean_strain_in_plane_percent": -0.62, "strain_along_growth_axis_percent": 0.35, "mean_tensile_stress_in_plane_GPa": -0.9, "mean_bond_lengths_A": {"Ge–Ge": 2.426, "Si–Ge": 2.383, "Si–Si": 2.349}, "band_gap_eV": {"HSE06": 1.032, "HSE06 with spin–orbit coupling": 1.001}, "HSE06_valleys_above_conduction_edge_eV": {"Δ": [0.0, 0.0, 0.09], "X": [0.11, 0.08, 0.19], "L": [0.95, 0.95, 0.95, 0.96], "Γ": [2.14]}, "splitting_of_top_two_valence_bands_from_its_parents_under_this_strain_eV": 0.038, "small_cells_own_highest_level_above_the_valence_edge_eV": -0.001, "structure_before_relaxing": {"cell_A": [[7.682, 0.0, 0.0], [0.0, 7.682, 0.0], [0.0, 0.0, 10.996]], "symbols": ["Si", "Si", "Si", "Si", "Si", "Si", "Si", "Si", "Si", "Si", "Si", "Ge", "Si", "Si", "Si", "Ge", "Ge", "Si", "Si", "Si", "Si", "Si", "Si", "Si", "Si", "Ge", "Si", "Si", "Si", "Si", "Si", "Ge"], "positions_A": [[0.0, 0.0, 0.687], [1.92, 0.0, 2.062], [1.92, 1.92, 3.436], [0.0, 1.92, 4.811], [0.0, 0.0, 6.185], [1.92, 0.0, 7.56], [1.92, 1.92, 8.934], [0.0, 1.92, 10.309], [0.0, 3.841, 0.687], [1.92, 3.841, 2.062], [1.92, 5.762, 3.436], [0.0, 5.762, 4.811], [0.0, 3.841, 6.185], [1.92, 3.841, 7.56], [1.92, 5.762, 8.934], [0.0, 5.762, 10.309], [3.841, 0.0, 0.687], [5.762, 0.0, 2.062], [5.762, 1.92, 3.436], [3.841, 1.92, 4.811], [3.841, 0.0, 6.185], [5.762, 0.0, 7.56], [5.762, 1.92, 8.934], [3.841, 1.92, 10.309], [3.841, 3.841, 0.687], [5.762, 3.841, 2.062], [5.762, 5.762, 3.436], [3.841, 5.762, 4.811], [3.841, 3.841, 6.185], [5.762, 3.841, 7.56], [5.762, 5.762, 8.934], [3.841, 5.762, 10.309]]}, "structure_after_relaxing": {"cell_A": [[7.682, 0.0, 0.0], [0.0, 7.682, 0.0], [0.0, 0.0, 10.97]], "symbols": ["Si", "Si", "Si", "Si", "Si", "Si", "Si", "Si", "Si", "Si", "Si", "Ge", "Si", "Si", "Si", "Ge", "Ge", "Si", "Si", "Si", "Si", "Si", "Si", "Si", "Si", "Ge", "Si", "Si", "Si", "Si", "Si", "Ge"], "positions_A": [[0.001, 0.024, 0.706], [1.9, 0.01, 2.082], [1.917, 1.923, 3.443], [0.004, 1.92, 4.811], [0.003, 0.027, 6.191], [1.924, 0.011, 7.537], [1.92, 1.921, 8.91], [0.004, 1.917, 10.282], [0.024, 3.817, 0.685], [1.923, 3.829, 2.06], [1.94, 5.758, 3.412], [0.003, 5.761, 4.809], [-0.0, 3.814, 6.185], [1.92, 3.83, 7.531], [1.916, 5.762, 8.864], [0.004, 5.765, 10.28], [3.841, 0.029, 0.702], [5.783, 0.011, 2.083], [5.765, 1.901, 3.464], [3.837, 1.917, 4.804], [3.837, 0.004, 6.17], [5.758, 0.011, 7.538], [5.762, 1.925, 8.916], [3.837, 1.94, 10.26], [3.817, 3.813, 0.679], [5.758, 3.831, 2.061], [5.741, 5.782, 3.433], [3.837, 5.765, 4.802], [3.841, 3.837, 6.164], [5.761, 3.83, 7.532], [5.766, 5.758, 8.869], [3.838, 5.74, 10.258]]}}, "second_layer": {"material": "Si0.59375Ge0.40625", "cell": "one special quasirandom structure of 32 atoms", "unstrained_a_by_Vegards_law_A": 5.521, "mean_strain_in_plane_percent": -1.61, "strain_along_growth_axis_percent": 0.97, "mean_tensile_stress_in_plane_GPa": -2.6, "mean_bond_lengths_A": {"Ge–Ge": 2.417, "Si–Ge": 2.381, "Si–Si": 2.343}, "band_gap_eV": {"HSE06": 0.883, "HSE06 with spin–orbit coupling": 0.831}, "HSE06_valleys_above_conduction_edge_eV": {"Δ": [0.0, 0.0, 0.21], "X": [0.14, 0.13, 0.3], "L": [0.71, 0.7, 0.72, 0.7], "Γ": [2.03]}, "splitting_of_top_two_valence_bands_from_its_parents_under_this_strain_eV": 0.078, "small_cells_own_highest_level_above_the_valence_edge_eV": 0.005, "structure_before_relaxing": {"cell_A": [[7.682, 0.0, 0.0], [0.0, 7.682, 0.0], [0.0, 0.0, 11.212]], "symbols": ["Ge", "Si", "Si", "Si", "Ge", "Ge", "Si", "Si", "Ge", "Si", "Si", "Si", "Si", "Si", "Si", "Ge", "Ge", "Si", "Ge", "Si", "Si", "Ge", "Ge", "Ge", "Si", "Si", "Si", "Ge", "Si", "Ge", "Ge", "Si"], "positions_A": [[0.0, 0.0, 0.701], [1.92, 0.0, 2.102], [1.92, 1.92, 3.504], [0.0, 1.92, 4.905], [0.0, 0.0, 6.307], [1.92, 0.0, 7.708], [1.92, 1.92, 9.11], [0.0, 1.92, 10.511], [0.0, 3.841, 0.701], [1.92, 3.841, 2.102], [1.92, 5.762, 3.504], [0.0, 5.762, 4.905], [0.0, 3.841, 6.307], [1.92, 3.841, 7.708], [1.92, 5.762, 9.11], [0.0, 5.762, 10.511], [3.841, 0.0, 0.701], [5.762, 0.0, 2.102], [5.762, 1.92, 3.504], [3.841, 1.92, 4.905], [3.841, 0.0, 6.307], [5.762, 0.0, 7.708], [5.762, 1.92, 9.11], [3.841, 1.92, 10.511], [3.841, 3.841, 0.701], [5.762, 3.841, 2.102], [5.762, 5.762, 3.504], [3.841, 5.762, 4.905], [3.841, 3.841, 6.307], [5.762, 3.841, 7.708], [5.762, 5.762, 9.11], [3.841, 5.762, 10.511]]}, "structure_after_relaxing": {"cell_A": [[7.682, 0.0, 0.0], [0.0, 7.682, 0.0], [0.0, 0.0, 11.149]], "symbols": ["Ge", "Si", "Si", "Si", "Ge", "Ge", "Si", "Si", "Ge", "Si", "Si", "Si", "Si", "Si", "Si", "Ge", "Ge", "Si", "Ge", "Si", "Si", "Ge", "Ge", "Ge", "Si", "Si", "Si", "Ge", "Si", "Ge", "Ge", "Si"], "positions_A": [[0.014, 0.027, 0.723], [1.917, 0.003, 2.146], [1.931, 1.929, 3.489], [0.032, 1.952, 4.861], [0.014, -0.008, 6.217], [1.946, -0.0, 7.685], [1.9, 1.952, 9.054], [0.029, 1.926, 10.448], [0.01, 3.816, 0.728], [1.944, 3.839, 2.12], [1.901, 5.755, 3.468], [0.009, 5.729, 4.84], [0.038, 3.848, 6.24], [1.918, 3.84, 7.656], [1.952, 5.729, 9.048], [0.033, 5.758, 10.441], [3.827, -0.031, 0.729], [5.766, -0.02, 2.115], [5.751, 1.931, 3.496], [3.809, 1.925, 4.889], [3.826, 0.025, 6.242], [5.736, 0.004, 7.631], [5.784, 1.929, 9.075], [3.81, 1.953, 10.476], [3.83, 3.869, 0.733], [5.737, 3.861, 2.09], [5.782, 5.75, 3.474], [3.834, 5.758, 4.868], [3.805, 3.818, 6.262], [5.765, 3.837, 7.603], [5.727, 5.752, 9.068], [3.807, 5.729, 10.469]]}}, "superlattice_before_relaxing": {"cell_A": [[7.682, 0.0, 0.0], [0.0, 7.682, 0.0], [0.0, 0.0, 33.179]], "symbols": ["Si", "Si", "Si", "Si", "Si", "Si", "Si", "Si", "Si", "Si", "Si", "Ge", "Si", "Si", "Si", "Ge", "Ge", "Si", "Si", "Si", "Si", "Si", "Si", "Si", "Si", "Ge", "Si", "Si", "Si", "Si", "Si", "Ge", "Si", "Si", "Si", "Si", "Si", "Si", "Si", "Ge", "Ge", "Si", "Si", "Si", "Si", "Ge", "Si", "Si", "Ge", "Si", "Si", "Si", "Ge", "Ge", "Si", "Si", "Ge", "Si", "Si", "Si", "Si", "Si", "Si", "Ge", "Ge", "Si", "Ge", "Si", "Si", "Ge", "Ge", "Ge", "Si", "Si", "Si", "Ge", "Si", "Ge", "Ge", "Si", "Ge", "Si", "Si", "Si", "Ge", "Si", "Si", "Si", "Ge", "Si", "Ge", "Si", "Si", "Si", "Si", "Ge"], "positions_A": [[0.001, 0.024, 0.706], [1.9, 0.01, 2.082], [1.917, 1.923, 3.443], [0.004, 1.92, 4.811], [0.003, 0.027, 6.191], [1.924, 0.011, 7.537], [1.92, 1.921, 8.91], [0.004, 1.917, 10.282], [0.024, 3.817, 0.685], [1.923, 3.829, 2.06], [1.94, 5.758, 3.412], [0.003, 5.761, 4.809], [7.682, 3.814, 6.185], [1.92, 3.83, 7.531], [1.916, 5.762, 8.864], [0.004, 5.765, 10.28], [3.841, 0.029, 0.702], [5.783, 0.011, 2.083], [5.765, 1.901, 3.464], [3.837, 1.917, 4.804], [3.837, 0.004, 6.17], [5.758, 0.011, 7.538], [5.762, 1.925, 8.916], [3.837, 1.94, 10.26], [3.817, 3.813, 0.679], [5.758, 3.831, 2.061], [5.741, 5.782, 3.433], [3.837, 5.765, 4.802], [3.841, 3.837, 6.164], [5.761, 3.83, 7.532], [5.766, 5.758, 8.869], [3.838, 5.74, 10.258], [0.001, 0.024, 11.677], [1.9, 0.01, 13.052], [1.917, 1.923, 14.413], [0.004, 1.92, 15.781], [0.024, 3.817, 11.655], [1.923, 3.829, 13.03], [1.94, 5.758, 14.382], [0.003, 5.761, 15.78], [3.841, 0.029, 11.672], [5.783, 0.011, 13.053], [5.765, 1.901, 14.434], [3.837, 1.917, 15.774], [3.817, 3.813, 11.649], [5.758, 3.831, 13.031], [5.741, 5.782, 14.403], [3.837, 5.765, 15.773], [0.014, 0.027, 17.178], [1.917, 0.003, 18.601], [1.931, 1.929, 19.945], [0.032, 1.952, 21.317], [0.014, 7.674, 22.672], [1.946, 7.682, 24.14], [1.9, 1.952, 25.51], [0.029, 1.926, 26.904], [0.01, 3.816, 17.184], [1.944, 3.839, 18.575], [1.901, 5.755, 19.924], [0.009, 5.729, 21.295], [0.038, 3.848, 22.695], [1.918, 3.84, 24.111], [1.952, 5.729, 25.503], [0.033, 5.758, 26.896], [3.827, 7.651, 17.185], [5.766, 7.662, 18.571], [5.751, 1.931, 19.951], [3.809, 1.925, 21.344], [3.826, 0.025, 22.697], [5.736, 0.004, 24.086], [5.784, 1.929, 25.53], [3.81, 1.953, 26.931], [3.83, 3.869, 17.188], [5.737, 3.861, 18.545], [5.782, 5.75, 19.929], [3.834, 5.758, 21.323], [3.805, 3.818, 22.717], [5.765, 3.837, 24.058], [5.727, 5.752, 25.523], [3.807, 5.729, 26.924], [0.014, 0.027, 28.327], [1.917, 0.003, 29.75], [1.931, 1.929, 31.093], [0.032, 1.952, 32.465], [0.01, 3.816, 28.333], [1.944, 3.839, 29.724], [1.901, 5.755, 31.073], [0.009, 5.729, 32.444], [3.827, 7.651, 28.334], [5.766, 7.662, 29.719], [5.751, 1.931, 31.1], [3.809, 1.925, 32.493], [3.83, 3.869, 28.337], [5.737, 3.861, 29.694], [5.782, 5.75, 31.078], [3.834, 5.758, 32.472]]}, "superlattice_after_relaxing": {"cell_A": [[7.682, 0.0, 0.0], [0.0, 7.682, 0.0], [0.0, 0.0, 33.179]], "symbols": ["Si", "Si", "Si", "Si", "Si", "Si", "Si", "Si", "Si", "Si", "Si", "Ge", "Si", "Si", "Si", "Ge", "Ge", "Si", "Si", "Si", "Si", "Si", "Si", "Si", "Si", "Ge", "Si", "Si", "Si", "Si", "Si", "Ge", "Si", "Si", "Si", "Si", "Si", "Si", "Si", "Ge", "Ge", "Si", "Si", "Si", "Si", "Ge", "Si", "Si", "Ge", "Si", "Si", "Si", "Ge", "Ge", "Si", "Si", "Ge", "Si", "Si", "Si", "Si", "Si", "Si", "Ge", "Ge", "Si", "Ge", "Si", "Si", "Ge", "Ge", "Ge", "Si", "Si", "Si", "Ge", "Si", "Ge", "Ge", "Si", "Ge", "Si", "Si", "Si", "Ge", "Si", "Si", "Si", "Ge", "Si", "Ge", "Si", "Si", "Si", "Si", "Ge"], "positions_A": [[0.003, -0.002, 0.682], [1.894, 0.0, 2.077], [1.912, 1.923, 3.43], [0.004, 1.921, 4.805], [0.003, 0.028, 6.186], [1.925, 0.012, 7.53], [1.92, 1.92, 8.905], [0.003, 1.915, 10.278], [0.026, 3.844, 0.666], [1.919, 3.84, 2.056], [1.939, 5.758, 3.417], [0.001, 5.761, 4.809], [7.682, 3.812, 6.181], [1.921, 3.83, 7.526], [1.916, 5.763, 8.857], [0.004, 5.766, 10.277], [3.839, 0.025, 0.706], [5.789, 0.007, 2.073], [5.77, 1.901, 3.452], [3.837, 1.916, 4.789], [3.838, 0.006, 6.162], [5.758, 0.012, 7.531], [5.763, 1.923, 8.91], [3.838, 1.94, 10.253], [3.814, 3.82, 0.678], [5.762, 3.834, 2.051], [5.742, 5.782, 3.429], [3.839, 5.766, 4.8], [3.842, 3.835, 6.156], [5.761, 3.829, 7.527], [5.766, 5.759, 8.863], [3.838, 5.74, 10.251], [0.0, 0.025, 11.68], [1.905, 0.013, 13.052], [1.923, 1.926, 14.419], [0.003, 1.922, 15.771], [0.023, 3.815, 11.65], [1.925, 3.826, 13.023], [1.945, 5.754, 14.372], [0.008, 5.76, 15.757], [3.842, 0.031, 11.666], [5.778, 0.011, 13.055], [5.76, 1.903, 14.438], [3.839, 1.936, 15.789], [3.818, 3.812, 11.642], [5.758, 3.829, 13.026], [5.738, 5.778, 14.401], [3.833, 5.744, 15.768], [0.007, 0.025, 17.196], [1.923, 0.006, 18.598], [1.933, 1.931, 19.942], [0.035, 1.954, 21.317], [0.015, 7.672, 22.67], [1.946, 7.681, 24.144], [1.901, 1.953, 25.514], [0.031, 1.926, 26.908], [0.002, 3.815, 17.194], [1.955, 3.835, 18.559], [1.909, 5.751, 19.914], [0.012, 5.725, 21.286], [0.039, 3.849, 22.695], [1.917, 3.841, 24.115], [1.953, 5.728, 25.51], [0.034, 5.759, 26.901], [3.836, 7.675, 17.181], [5.761, 7.664, 18.586], [5.749, 1.934, 19.961], [3.805, 1.926, 21.348], [3.824, 0.024, 22.699], [5.734, 0.003, 24.089], [5.783, 1.93, 25.536], [3.81, 1.957, 26.943], [3.839, 3.846, 17.155], [5.728, 3.858, 18.548], [5.775, 5.747, 19.932], [3.831, 5.756, 21.328], [3.803, 3.817, 22.722], [5.766, 3.838, 24.06], [5.725, 5.752, 25.53], [3.805, 5.725, 26.937], [0.016, 0.028, 28.332], [1.916, 0.004, 29.761], [1.922, 1.923, 31.113], [0.024, 1.921, 32.498], [0.012, 3.816, 28.336], [1.932, 3.84, 29.747], [1.888, 5.762, 31.093], [0.001, 5.762, 32.485], [3.825, 7.651, 28.342], [5.767, 7.663, 29.721], [5.759, 1.927, 31.105], [3.815, 1.94, 32.484], [3.827, 3.87, 28.363], [5.749, 3.863, 29.707], [5.794, 5.758, 31.084], [3.84, 5.743, 32.457]]}, "run_times": ["r²SCAN+rVV10 relaxation of a strained layer in VASP, 2 runs (32 atoms): 696 to 846 s each on 16 vCPUs (AMD EPYC, Intel Xeon).", "r²SCAN and HSE06 levels of a strained layer in VASP, 2 runs (32 atoms): 755 to 1,617 s each on 16 vCPUs (AMD EPYC).", "r²SCAN levels of a strained layer, without and with spin–orbit coupling, in VASP, 2 runs (32 atoms): 309 to 429 s each on 16 vCPUs (Intel Xeon).", "r²SCAN relaxation of the superlattice in VASP (96 atoms): 1,002 s on 60 vCPUs (Intel Xeon)."]}